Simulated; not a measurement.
{"compound": "Co(phen)(acac)2", "formula": "C22H22CoN2O4", "g_per_mol": 437.4, "ligands_with_charges_guessed_from_their_bond_lengths": {"phen": "c1cnc2c(c1)ccc1cccnc12, bound by 2 N", "acac": "CC(=O)C=C(C)[O-], bound by 2 O"}, "crystal": "The start is a measured structure (at 293 K, Perdih, 2011, doi:10.1107/S1600536811046216; COD 2232895). As it's used here, it's in Pbcn and is made of molecules, with 4 C22H22CoN2O4 in a primitive cell.", "method": "Plane-wave PAW DFT in VASP 6.6.1, at 520 eV, without spin–orbit coupling. rev-vdW-DF2 relaxed the crystal, with its cell and in its starting symmetry unless a mode at Γ proved clearly unstable, and the free molecule. r²SCAN-D4, r²SCAN+rVV10 and, in all but the dearest crystals, PBE0-D4 are single points on those structures. The compound is taken to stay this crystal and to evaporate whole: melting, other crystal forms, the loss of a ligand and decomposition weren't calculated, so a value doesn't show that it can be sublimed. Each molecule is in a cube that keeps it over 9 Å from its images, with a dipole correction. The crystal's k-mesh is 2×2×1 for its energies, in a primitive cell of 10.2×12.4×15.5 Å, and repeats over at least 10.5 Å for its relaxation. PBE0's exact exchange is cut off at 7 Å in both phases. No larger or smaller molecule was tried in the vapour. Its vibrations weren't calculated, so it has no vapour pressure, and the crystal's stability is untested.", "known_errors": ["In a check against measurements, rev-vdW-DF2 met our marks for enthalpies and temperatures, but missed our mark for changes between like compounds. They're mostly halides, carbonyls, cyclopentadienyls and β-diketonates, with no amide or alkoxide. Some vibrations, single points and gases' shapes were redone after its first scores.", "On 69 measured crystals the enthalpy's mean error was 13% in rev-vdW-DF2, 13% in r²SCAN-D4, 19% in r²SCAN+rVV10 and 11% in PBE0-D4, with biases of +8%, +3%, +17% and +3%. Part of that is the measurements', as two of one compound differ by 13% on average, in the 39 that have several. In rev-vdW-DF2 the change between 92 like pairs was off by 14 kJ/mol (81% of its mean size), with the right sign in 40 of the 53 changes of 10 kJ/mol or more.", "On 29, the kelvins at which a measured pressure is reached were off by 8%, 12%, 8% and 12%, in that order of methods, and the pressures by a mean 1.0, 1.6, 1.0 and 1.7 powers of ten. For the 16 metal-organics, hypothetical packings included, log10 of the calculated pressure over the measured one averaged +1.2, +1.9, +0.1 and +2.4, and 9 M(acac)3's entropies of sublimation were 12 to 20% too high, which r²SCAN+rVV10's high enthalpies offset.", "Hypothetical packings were off by 24% in 25 enthalpies and 15% in 6 temperatures, in rev-vdW-DF2. The worst temperature, ZrBr4's, was off by -44%.", "A second DFT program, our DFT code, repeated 44 early crystals' static energies on the same structures. It differed by a mean 1.5% in r²SCAN+rVV10, but was always lower in rev-vdW-DF2: by 4 to 7% for compounds with carbon, and by up to 18% for halides.", "In small crystals, 680 eV (six tested) or finer grids (five) moved the static energies by 0.6% at most. Another 3 Å on the least vacuum and the mesh's least repeat (eleven) moved them by up to 0.3%, or 2% in SbI3. A larger cell for the vibrations moved six crystals' entropies by up to 1.6%, and their lowest optical modes by up to 7%, but in 39 whose first cell had forces of over 0.04 eV/Å it moved the entropy by up to 6%, and in 17 of those a low mode by 10 to 58%. ", "For a random 30 early molecules of over 35 atoms, a longer search of the gas's shapes, from another seed, gained at most 0.6 kJ/mol (0.3% of the static energy). "], "spin": {"net_unpaired_electrons": "3", "about": "The lowest that was found in r²SCAN, for the molecule in its starting shape. It's held in both phases, with the crystal's molecules parallel.", "others_in_kJ_per_mol_above_it": {"1": 50, "5": 175}}, "sublimation": [{"change": "Co(phen)(acac)2, crystal → Co(phen)(acac)2, gas", "static_energy_kJ_per_mol": {"rev-vdW-DF2": 173.5, "r²SCAN-D4": 174.0, "r²SCAN+rVV10": 192.1, "PBE0-D4": 176.9, "range": "18.6 kJ/mol, 10% of their mean size"}, "enthalpy_at_298_K_kJ_per_mol_guessed_as_2RT_less": {"rev-vdW-DF2": 168.6, "r²SCAN-D4": 169.1, "r²SCAN+rVV10": 187.1, "PBE0-D4": 171.9, "range": "18.5 kJ/mol, 11% of their mean size"}}], "parts_of_the_first_static_energy_kJ_per_mol": {"parting_the_rigid_molecules_in_rev-vdW-DF2": 197.4, "their_relaxing_in_the_gas_in_rev-vdW-DF2": -23.9, "the_D4_term_of_r²SCAN-D4": 100.6, "the_D4_term_of_PBE0-D4": 167.5}, "in_rev-vdW-DF2": {"mean_bonds_Å": {"measured": {"Co–O": 2.06, "Co–N": 2.163}, "relaxed_crystal": {"Co–O": 2.037, "Co–N": 2.113}, "gas": {"Co–O": 2.024, "Co–N": 2.081}}, "crystal": {"density_g_per_cm3": 1.487, "short_contacts_between_molecules_Å": {"O···H": 2.42, "H···H": 2.15, "O···C": 3.06, "Co···C": 4.19}, "space_group": "Pbcn", "hall_symbol": "-P 2n 2ab", "cell_Å_and_degrees": [15.464, 10.204, 12.377, 90.0, 90.0, 90.0], "fractional_sites": "Co 0.0000 0.9938 0.2500; O 0.0488 0.8648 0.1420; O 0.1190 0.9979 0.3234; N 0.9646 0.1541 0.3486; C 0.9800 0.5138 0.2993; C 0.9188 0.3864 0.4553; C 0.9041 0.2654 0.5020; C 0.1973 0.8694 0.1945; C 0.9591 0.3934 0.3529; C 0.9285 0.1510 0.4463; C 0.9801 0.2728 0.3022; C 0.1282 0.8340 0.1262; C 0.1898 0.9506 0.2862; C 0.1477 0.7606 0.0230; C 0.2713 0.9917 0.3444; H 0.9644 0.6069 0.3383; H 0.9010 0.4766 0.4972; H 0.8758 0.2561 0.5825; H 0.2621 0.8374 0.1714; H 0.9195 0.0548 0.4834; H 0.0971 0.6871 0.0077; H 0.2116 0.7135 0.0249; H 0.1454 0.8300 0.9544; H 0.3255 0.9243 0.3291; H 0.2589 0.9989 0.4317; H 0.2903 0.0902 0.3155"}, "gas": {"Co(phen)(acac)2": {"search": "The learned potential OrbMol-v2 relaxed 16 shaken starts, with any groups turned, and no other isomer tried. DFT relaxed the shape that it has in the crystal's start, and the potential's lowest. The first ended lower, by 0.3 kJ/mol.", "ligand_atoms_at_bonding_distance": "Co has 2 N and 4 O", "dipole_D_in_r²SCAN": 4.51, "structure_Å": "Co -0.119 0.465 0.229; O -1.492 1.898 -0.154; O -1.466 -0.404 1.470; O 0.632 1.469 1.815; O 1.194 1.467 -0.945; N 1.098 -1.199 0.510; N -0.619 -0.678 -1.436; C 1.498 -4.281 -1.539; C 0.619 -4.006 -2.549; C 2.590 -3.573 0.613; C -1.055 -2.437 -3.578; C 2.705 -2.606 1.601; C -1.726 -1.226 -3.492; C -2.786 1.555 1.817; C 1.551 3.279 0.568; C 1.703 -3.357 -0.461; C -0.134 -2.786 -2.569; C 1.941 -1.431 1.516; C -1.481 -0.371 -2.405; C 0.973 -2.142 -0.461; C 0.049 -1.859 -1.513; C -2.368 2.293 0.694; C -2.344 0.254 2.129; C 1.104 2.659 1.749; C 1.601 2.654 -0.695; C -2.977 3.650 0.422; C -2.935 -0.462 3.323; C 1.174 3.409 3.060; C 2.183 3.407 -1.870; H 2.063 -5.216 -1.537; H 0.475 -4.720 -3.365; H 3.175 -4.495 0.657; H -1.230 -3.119 -4.414; H 3.381 -2.745 2.447; H -2.443 -0.925 -4.257; H -3.548 1.998 2.459; H 1.940 4.295 0.645; H 1.999 -0.646 2.274; H -1.986 0.593 -2.300; H -2.175 4.405 0.412; H -3.733 3.932 1.167; H -3.435 3.654 -0.579; H -3.727 0.117 3.816; H -2.133 -0.670 4.048; H -3.340 -1.435 3.002; H 0.159 3.487 3.482; H 1.601 4.414 2.950; H 1.778 2.835 3.780; H 2.574 4.394 -1.590; H 1.402 3.531 -2.637; H 2.989 2.809 -2.324"}}}, "run_times": ["r²SCAN single point on a molecule, to choose its spin, in VASP, 3 runs (51 atoms): 255 to 920 s each on 16 vCPUs (AMD EPYC).", "rev-vdW-DF2 relaxation of a crystal and its cell in VASP (204 atoms): 3,136 s on 32 vCPUs (Intel Xeon).", "single points on a crystal, up to r²SCAN+rVV10, in VASP (204 atoms): 1,490 s on 32 vCPUs (Intel Xeon).", "single points on a crystal, up to PBE0, in VASP (204 atoms): 8,466 s on 32 vCPUs (AMD EPYC).", "rev-vdW-DF2 single point on a molecule in its crystal's shape, in VASP (51 atoms): 2,381 s on 16 vCPUs (AMD EPYC).", "a search of a molecule's shapes, with the learned potential OrbMol-v2 (51 atoms): 115 s on 8 vCPUs (AMD EPYC).", "rev-vdW-DF2 relaxation of a molecule in VASP, 2 runs (51 atoms): 1,594 to 3,607 s each on 16 vCPUs (AMD EPYC, Intel Xeon).", "single points on a molecule, up to r²SCAN+rVV10, in VASP (51 atoms): 2,389 s on 16 vCPUs (Intel Xeon).", "single points on a molecule, up to PBE0, in VASP (51 atoms): 5,101 s on 16 vCPUs (AMD EPYC)."]}